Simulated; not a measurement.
{"formula": "RbK3Zn2Pb2", "space_group": "Pm", "property": "electric field gradients and quadrupole couplings", "method": {"name": "r²SCAN", "program": "dft", "known_error": "In our tests on 74 crystals, 83 quadrupole couplings of various elements lay typically 10% from the measured ones, and within 25% four times in five, though small ones can be far off."}, "notes": ["The gradients are for atoms at rest. Vzz is the tensor's principal value of largest size. A coupling is the size of eQVzz/h, for the isotope's tabulated quadrupole moment Q (Stone, IAEA, INDC(NDS)-0833, 2021). A site's number counts its element's sites in the structure's order.", "Spin–orbit coupling is left out, which can move the gradients at and beside Pb. In our tests it moved some heavy elements' by next to nothing, and Bi's in Bi₂Se₃ by over half.", "We haven't compared a gradient at Pb1 and Pb2 with measurement, so the known error doesn't cover it.", "The remaining notes are on the crystal's structure and ground state.", "Without spin–orbit coupling, the gap in r²SCAN of a compound of Pb, Bi or Po can be far wider than the real one, as it is in PbTe and Bi₂Te₃."], "caution": "Some of these results are doubtful; see the notes after them.", "values": {"sites": {"Rb": {"Vzz_1e21_V_per_m2": -2.38, "asymmetry": 0.31, "isotope": "87Rb", "quadrupole_coupling_size_MHz": 7.7, "highest_NQR_line_MHz": 3.91}, "K1": {"Vzz_1e21_V_per_m2": -0.73, "asymmetry": 0.97, "isotope": "39K", "quadrupole_coupling_size_MHz": 1.06, "highest_NQR_line_MHz": 0.606}, "K2": {"Vzz_1e21_V_per_m2": -0.98, "asymmetry": 0.28, "isotope": "39K", "quadrupole_coupling_size_MHz": 1.43, "highest_NQR_line_MHz": 0.725}, "K3": {"Vzz_1e21_V_per_m2": -0.76, "asymmetry": 0.95, "isotope": "39K", "quadrupole_coupling_size_MHz": 1.11, "highest_NQR_line_MHz": 0.63}, "Zn": {"Vzz_1e21_V_per_m2": -11.7, "asymmetry": 0.3, "Vzz_axis": "towards a neighbouring Pb", "isotope": "67Zn", "quadrupole_coupling_size_MHz": 34.6, "highest_NQR_line_MHz": 10.2}, "Pb1": {"Vzz_1e21_V_per_m2": -9.31, "asymmetry": 0.72}, "Pb2": {"Vzz_1e21_V_per_m2": 8.19, "asymmetry": 0.32}}}, "structure": {"cell": {"a": 6.801, "b": 6.506, "c": 7.073, "beta": 106.68}, "sites": [["Rb", "1a", 0, 0, 0], ["K", "1a", 0.343, 0, 0.6644], ["K", "1b", 0.0543, 0.5, 0.3488], ["K", "1b", 0.7081, 0.5, 0.6805], ["Zn", "2c", 0.531, 0.2501, 0.1727], ["Pb", "1a", 0.7719, 0, 0.4364], ["Pb", "1b", 0.2815, 0.5, 0.9158]], "relaxed_in": "r²SCAN", "starting_structure": "a calculated one from the Open Quantum Materials Database"}, "ground_state": {"method": "r²SCAN", "program": "dft", "energy_above_hull_meV_per_atom": 7, "magnetic_order": "none"}, "notes_on_the_results": {"notes": ["Where the asymmetry is near 1, Vzz's sign and axis say little."]}, "run_times": {"this_property": ["r²SCAN single point with electric field gradients (8 atoms, 150 k-points): 34 s on 4 vCPUs (Intel Xeon)."]}}